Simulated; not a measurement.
{"formula": "NaInGe2Cl8", "space_group": "P-1", "property": "one free layer's structure and bands, and the energy to peel it off the crystal", "method": {"name": "r²SCAN+rVV10, with HSE06 for the gap that is marked so", "program": "dft", "known_error": "In our tests its exfoliation energies lay within the wide scatter of measurements for three crystals and 35% under the one measurement for a fourth, the gaps of 11 monolayers were on average a fifth narrower than tunnelling spectra give on a substrate (which itself narrows them), and the ionisation energies of three dichalcogenides were within 0.15 eV of the usual values on a substrate, so that with the narrow gaps their affinities came out 0.4 to 0.6 eV too large, while wide-gap BN's ionisation energy was 1.5 eV too small. Those tests were all without HSE06."}, "notes": ["Energies are for each Å² that the layer has in the crystal.", "Here k is in the reciprocal vectors of the layer's cell.", "The layer's values leave out spin–orbit coupling.", "The layer was relaxed with about 14 Å of vacuum between its images, keeping its symmetry, and wasn't tested for distortions or unstable vibrations. Its cell is converged to about 0.3% by its stress, with any steps made between relaxations in fixed cells.", "The space group and the ground state are the bulk crystal's, as are the sizes of the errors in the later notes, though their warnings about the method hold for the layer too.", "The remaining notes are on the crystal's structure and ground state.", "The gap of a halide in r²SCAN+rVV10 is typically 25 to 35% too narrow, by our tests."], "caution": "Some of these results are doubtful; see the notes after them.", "values": {"exfoliation_energy_meV_per_Å2": 16.0, "exfoliation_energy_meV_per_atom": 62, "exfoliation_energy_without_relaxing_the_layer_meV_per_Å2": 19.9, "layer_band_gap_eV": 3.67, "layer_gap_is_direct": null, "layer_least_direct_gap_eV": 3.76, "layer_least_direct_gap_at": "a point near k = (0.19, −0.1)", "layer_band_gap_hse06_eV": 4.34, "layer_ionisation_energy_eV": 6.92, "layer_electron_affinity_eV": 3.25, "layer_magnetic_order": "none", "layer_thickness_between_outermost_nuclei_Å": 5.68, "layer_strain_when_freed_percent": {"least": -3.7, "greatest": 0.0}, "layer_spacing_in_the_crystal_Å": 6.8, "shortest_contact_between_layers_Å": 3.11}, "structure": {"free_layer": {"layer_group_in_its_standard_setting": "p-1", "cell": {"a": 5.77, "b": 7.78, "gamma": 95.95}, "columns": ["element", "x", "y", "height_Å"], "atoms": [["Na", 0.0, 0.0, 0.0], ["In", 0.0, 0.5, 0.0], ["Ge", 0.4998, 0.7303, -2.838], ["Ge", 0.5002, 0.2697, 2.838], ["Cl", 0.7478, 0.9673, -2.444], ["Cl", 0.7587, 0.5282, -2.207], ["Cl", 0.1997, 0.2945, -1.205], ["Cl", 0.3077, 0.757, -0.712], ["Cl", 0.6923, 0.243, 0.712], ["Cl", 0.8003, 0.7055, 1.205], ["Cl", 0.2413, 0.4718, 2.207], ["Cl", 0.2522, 0.0327, 2.444]], "relaxed_in": "r²SCAN+rVV10"}, "bulk_crystal": {"cell": {"a": 5.904, "b": 6.812, "c": 7.87, "alpha": 92.45, "beta": 93.87, "gamma": 92.82}, "sites": [["Na", "1a", 0, 0, 0], ["In", "1b", 0, 0, 0.5], ["Ge", "2i", 0.4806, 0.5741, 0.2529], ["Cl", "2i", 0.2142, 0.1733, 0.2908], ["Cl", "2i", 0.2156, 0.6866, 0.4567], ["Cl", "2i", 0.259, 0.6528, 0.018], ["Cl", "2i", 0.2936, 0.1079, 0.7522]], "relaxed_in": "r²SCAN+rVV10", "starting_structure": "a calculated one from the Alexandria database"}}, "ground_state": {"method": "r²SCAN+rVV10", "program": "dft", "energy_above_hull_meV_per_atom": 40, "magnetic_order": "none"}, "notes_on_the_results": {"notes": ["The layer's gap comes out indirect, with its valence top at Γ and its conduction bottom at a point near k = (0.33, −0.17), but by under 0.1 eV, too little for the method to settle.", "In HSE06, by the DFT code, at the same positions and without spin–orbit coupling, the layer's gap is 4.34 eV, direct or nearly so. The crystal's gap in HSE06 is 3.75 eV.", "The shortest contact between the crystal's layers is Ge–Cl, which may be partly a chemical bond, unlike those in the van der Waals crystals of our tests."]}, "run_times": {"this_property": ["r²SCAN+rVV10 single point, 7 runs (12 atoms): from 15 s (48 k-points) to 23 s (12 k-points, cell with vacuum) on 4 vCPUs (Intel Xeon), summing to 2.3 min.", "r²SCAN+rVV10 single point, 2 runs (12 atoms, 48 k-points): 5 to 7 s each on 16 vCPUs (Intel Xeon).", "r²SCAN+rVV10 relaxation in a fixed cell, 7 runs (12 atoms, 12 k-points, cell with vacuum): from 10 s (7 steps) to 12 s (6 steps) on 16 vCPUs (Intel Xeon), summing to 77 s.", "r²SCAN+rVV10 single point with band energies, 3 runs (12 atoms, 12 k-points, cell with vacuum): from 8 s (bands at 15 k-points) to 25 s (bands at 78 k-points) on 16 vCPUs (Intel Xeon), summing to 53 s.", "HSE06 single point with band energies (12 atoms, 8 k-points, bands at 3 k-points, cell with vacuum): 10 s on 32 vCPUs (AMD EPYC).", "HSE06 single point with band energies (12 atoms, 20 k-points, bands at 7 k-points): 17 s on 16 vCPUs (Intel Xeon).", "Together these used 57 vCPU-minutes."]}}